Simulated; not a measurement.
{"formula": "LiSrPO4", "space_group": "P6_1", "property": "Bader charges", "method": {"name": "r²SCAN, with Bader's analysis of the density", "program": "our DFT code", "known_error": "In our tests on over 100 crystals, our DFT code's and VASP's mean charges of an element differed by 0.01 e in the median, and by about 0.3 e at most, in perchlorates, where our DFT code's match a calculation with all the electrons."}, "notes": ["A Bader charge is not an oxidation state: in a salt it's usually smaller, and in an alloy it also counts how the atoms share the space.", "Our own script averages the atoms' charges, and gives any maximum of the density on a bond between two like atoms of a non-metal or metalloid to those atoms.", "The remaining notes are on the crystal's structure and ground state.", "The gap in r²SCAN is typically 20 to 30% too narrow, by our tests."], "values": {"mean_charges_e": {"Li": 0.9, "Sr": 1.69, "P": 3.86, "O": -1.61}, "mean_basin_volumes_Å3": {"Li": 3.0, "Sr": 17.2, "P": 2.8, "O": 16.4}}, "structure": {"cell": {"a": 4.99, "c": 24.661}, "sites": [["Li", "6a", 0.2802, 0.6108, 0], ["Sr", "6a", 0.0013, 0.0116, 0.3905], ["P", "6a", 0.2918, 0.6801, 0.8005], ["O", "6a", 0.0269, 0.3389, 0.3055], ["O", "6a", 0.0949, 0.6003, 0.1776], ["O", "6a", 0.1032, 0.7499, 0.4742], ["O", "6a", 0.1911, 0.6155, 0.0771]], "relaxed_in": "r²SCAN", "starting_structure": "a calculated one from the Materials Cloud three-dimensional crystals database, as copied in the data set Massive Atomic Diversity"}, "ground_state": {"method": "r²SCAN", "program": "our DFT code", "energy_above_hull_meV_per_atom": 13, "magnetic_order": "none"}, "run_times": {"this_property": ["Our DFT code, r²SCAN single point with Bader charges (42 atoms, 128 k-points): 41 s on 16 vCPUs (AMD EPYC)."]}}